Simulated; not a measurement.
{"formula": "HgAl2S4", "space_group": "Fd-3m", "property": "band gap", "method": {"name": "HSE06, without phonons or spin–orbit coupling, but for the values that name the coupling", "program": "dft", "known_error": "In our tests on 150 semiconductors to which it gave 1 to 4 eV, HSE06 missed the measured gap by 0.3 eV on average, and was up to about 1 eV too narrow in ionic ones."}, "notes": ["The change that spin–orbit coupling makes to the gap is from HSE06 made self-consistent with it.", "The remaining notes are on the crystal's structure and ground state.", "A real form can lie above another if it is made at high pressure or temperature. DFT can also misrank two forms, as r²SCAN puts rutile above anatase, and hcp Co above bcc."], "caution": "The crystal's structure or ground state is in some doubt; see the notes after the results.", "structure": {"origin_choice": 2, "cell": {"a": 10.318}, "sites": [["Hg", "8a", 0.125, 0.125, 0.125], ["Al", "16d", 0.5, 0.5, 0.5], ["S", "32e", 0.265, 0.265, 0.265]], "relaxed_in": "r²SCAN", "starting_structure": "a calculated one from the Materials Project"}, "values": {"band_gap_eV": 2.37, "gap_type": "direct", "valence_top_at": "Γ", "conduction_bottom_at": "Γ", "least_direct_gap_eV": 2.37, "band_gap_with_spin_orbit_eV": 2.33, "least_direct_gap_with_spin_orbit_eV": 2.33}, "ground_state": {"method": "r²SCAN", "program": "dft", "energy_above_hull_meV_per_atom": 19, "band_gap_eV": 1.75, "band_gap_with_spin_orbit_eV": 1.72, "magnetic_order": "none"}, "notes_on_the_results": {"notes": ["The remaining notes are on the crystal's structure and ground state.", "The crystal lies 19 meV per atom above another structure of this formula, a measured one (COD 1537365) in space group I-4."]}, "run_times": {"this_property": ["HSE06 single point with band energies (14 atoms, 4×4×4 k-mesh, bands at 1 k-point): 23 s on 16 vCPUs (AMD EPYC).", "HSE06 single point (14 atoms, 16 k-points): 8 s on 16 vCPUs (AMD EPYC).", "HSE06+SOC single point (14 atoms, 16 k-points): 34 s on 16 vCPUs (AMD EPYC).", "Together these used 17 vCPU-minutes."]}}